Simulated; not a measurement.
{"formula": "Ti3SnN2", "space_group": "P6_3/mmc", "property": "electric field gradients and quadrupole couplings", "method": {"name": "r²SCAN", "program": "dft", "known_error": "In our tests on 74 crystals, 83 quadrupole couplings of various elements lay typically 10% from the measured ones, and within 25% four times in five, though small ones can be far off."}, "notes": ["The gradients are for atoms at rest. Vzz is the tensor's principal value of largest size. A coupling is the size of eQVzz/h, for the isotope's tabulated quadrupole moment Q (Stone, IAEA, INDC(NDS)-0833, 2021). A site's number counts its element's sites in the structure's order.", "Spin–orbit coupling is left out, which can move the gradients at and beside Sn. In our tests it moved some heavy elements' by next to nothing, and Bi's in Bi₂Se₃ by over half."], "caution": "Some of these results are doubtful; see the notes after them.", "values": {"sites": {"Ti1": {"Vzz_1e21_V_per_m2": null}, "Ti2": {"Vzz_1e21_V_per_m2": 1.64, "asymmetry": 0.0, "isotope": "49Ti", "quadrupole_coupling_size_MHz": 9.82, "highest_NQR_line_MHz": 2.1}, "Sn": {"Vzz_1e21_V_per_m2": -26.9, "asymmetry": 0.0}, "N": {"Vzz_1e21_V_per_m2": -0.17, "asymmetry": 0.0, "Vzz_axis": "along c", "isotope": "14N", "quadrupole_coupling_size_MHz": 0.083, "highest_NQR_line_MHz": 0.062}}}, "structure": {"cell": {"a": 3.064, "c": 18.628}, "sites": [["Ti", "2a", 0, 0, 0], ["Ti", "4f", "1/3", "2/3", 0.1253], ["Sn", "2b", 0, 0, 0.25], ["N", "4f", "1/3", "2/3", 0.5658]], "relaxed_in": "r²SCAN", "starting_structure": "a calculated one, made by putting other elements into a structure from the Materials Project or the Crystallography Open Database and relaxing it with the learned potential PET-OMat"}, "ground_state": {"method": "r²SCAN", "program": "dft", "energy_above_hull_meV_per_atom": 33, "magnetic_order": "none"}, "notes_on_the_results": {"notes": ["In 10²¹ V/m², Vzz comes out as −0.12 (asymmetry 0.00) at Ti1. That isn't given as a value, since it changes much with the k-points.", "At N, a coarser mesh of k-points changes the gradient by 12%.", "By Löwdin's projections, N's p orbital along the axis of Vzz holds 1.43 electrons, and the two across it 1.42 each on average. These counts move charge from anions to cations, so they compare only between sites with like neighbours, and to about 0.03 electron. In our tests an imbalance of under 0.2 electron followed the gradient poorly.", "At Ti2 and Sn, a coarser mesh of k-points may change the gradient by up to a quarter, or by 0.04 × 10²¹ V/m² where it is small."]}, "run_times": {"this_property": ["r²SCAN single point with electric field gradients (12 atoms, 1,764 k-points): 8 s on 16 vCPUs (AMD EPYC).", "r²SCAN single point with electric field gradients (12 atoms, 768 k-points): 14 s on 4 vCPUs (AMD EPYC).", "r²SCAN single point (12 atoms, 768 k-points): 18 s on 4 vCPUs (AMD EPYC).", "Together these used 4.3 vCPU-minutes."]}}